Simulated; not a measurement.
{"formula": "Ba2Ni2Al", "space_group": "C2/c", "property": "optical response and colour of a metal", "method": {"name": "r²SCAN", "program": "dft", "known_error": "In our tests on 21 metals, its reflectance near 633 nm missed the measured one by 4 percentage points in the median, but by 19 to 28 in copper, TiN and AuAl₂, and in an earlier test by 38 in VN."}, "notes": ["The spectrum is that of independent particles, without local fields or spin–orbit coupling. The free electrons' damping isn't calculated, but taken as 0.1 eV. The transitions between bands are smeared by 0.1 eV, and their lifetimes, which would smooth peaks and dips, are left out.", "A reflectance is a flat surface's at normal incidence, and the colour is that of its mirror reflection in daylight. They and ε are means over polarisations. The film is free-standing and has that mean ε, and the sunlight is AM1.5G. The sphere is far smaller than the wavelength, and a value for a range is a mean over photon energy.", "The lowest plasmon is taken as the first energy at which ε₁ rises through zero with an ε₂ under 2, or under 5 if that zero is sharp. The strongest peak of energy loss can lie far higher. Over 8 eV ε₁ often grazes zero, so the plasmon can be many eV wide, and another zero could have counted. Its energy hasn't been tested against measurement."], "values": {"unscreened_plasma_energy_of_free_electrons_eV": 2.52, "least_unscreened_plasma_energy_over_polarisations_eV": 1.74, "polarisation_of_plasmon_and_onset": "in the direction in which the crystal conducts best", "lowest_plasmon_eV": 8.8, "interband_onset_eV": null, "reflectance_percent": {"450 nm": 51, "550 nm": 53, "633 nm": 55, "650 nm": 55}, "permittivity_at_633_nm": {"ε1": -3.3, "ε2": 16}, "interband_ε2": {"0.5 eV": 67, "0.75 eV": 39, "1 eV": 24, "1.25 eV": 21, "1.5 eV": 20, "2 eV": 15, "3 eV": 8.7, "5 eV": 3.7}, "plasmonic_quality_−ε1/ε2_at_633_nm": 0.21, "colour_CIELAB": {"L*": 78, "a*": 1, "b*": 2, "C*": 2}, "sunlight_absorbed_by_an_opaque_piece_percent": 44, "daylight_through_a_10_nm_film_percent": 32, "width_of_hyperbolic_range_eV": 0.0, "absorption_of_a_small_sphere_in_water_um2_per_um3": {"400 to 700 nm": 23, "700 to 1350 nm": 6.3}, "mean_interband_ε2_from_800_to_2500_nm": 31}, "structure": {"cell": {"a": 10.865, "b": 6.182, "c": 8.024, "beta": 103.85}, "sites": [["Ba", "8f", 0.1554, 0.1177, 0.1579], ["Ni", "8f", 0.0958, 0.3963, 0.5076], ["Al", "4e", 0, 0.6, 0.25]], "relaxed_in": "r²SCAN", "starting_structure": "a guess, made by putting other elements into a structure that a learned potential had relaxed, and scaling its cell"}, "ground_state": {"method": "r²SCAN", "program": "dft", "energy_above_hull_meV_per_atom": 229, "magnetic_order": "none"}, "notes_on_the_results": {"notes": ["The free electrons' plasma energy is 2.52 eV (3.3 at 16° from c, 2.2 at 30° from a and 1.7 along b). The plasmon is given for light polarised in the direction in which the crystal conducts best. With the transitions between bands, the lowest plasmon lies at 8.80 eV, where that polarisation's ε₁ rises through zero and ε₂, with the free electrons' part, is 1.2.", "For light polarised in the direction in which the crystal conducts best, the ε₂ of the transitions between bands is already over 1 at 0.3 eV, the lowest energy that is looked at, so no onset is given. A clear window, in which it stays under 1 just above the plasmon, is looked for only where the plasmon lies under 5 eV.", "At 633 nm, by axis, ε is −7.4 + 14i at 18° from c, −2.9 + 18i at 32° from a and 0.36 + 15i along b. Depending on the polarisation, the reflectance runs from 49 to 60%, a contrast of 12 points by the unrounded values.", "The absorption of a small sphere of it in water has no strong, clear peak between 0.5 and 5 eV, but rises to 119 μm² per μm³ by 5 eV. The sphere's plasmon needs ε₁ near −3.5 and a small ε₂.", "From 0.86 eV to 2.23 eV, ε₁ is negative for one polarisation and positive for another, and that is the widest of several such stretches. But to count as hyperbolic it has to be larger in size than ε₂ in both, and no such range is 0.05 eV wide. Within that stretch it comes nearest at 1.20 eV, where ε is −19 + 21i at 4° from c and 6.6 + 20i nearly perpendicular to the bc plane."]}, "run_times": {"this_property": ["r²SCAN single point with independent-particle optics (10 atoms, 245 k-points, 173 bands, k·p interpolation between the k-points): 54 s on 16 vCPUs (AMD EPYC)."]}}